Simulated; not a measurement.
{"formula": "K3AgMg2Cl9", "space_group": "C2/m", "property": "magnetic ground state among collinear orders", "method": {"name": "r²SCAN+rVV10", "program": "dft", "known_error": "On insulators without a U in our tests, it told rightly whether a magnet has a net moment or is an antiferromagnet in 124 of 135, missed measured ordered moments by 0.4 μB on average, and gave an order to 9 of 22 that really have none. Its competing phases and elements may have used any of our builds. Put on one zero, their energies agreed within 0.13 meV per atom in nine of ten, but about one magnetic run in fifty ended in another state."}, "notes": ["The moments are spins alone, and a site's is that within a sphere whose radius is about 0.4 of its atom's shortest bond.", "A label such as Cl4 counts that element's sites, in the structure's order.", "Without a U, the gap in r²SCAN+rVV10 of a compound with moments on an open d shell can be several times too narrow."], "caution": "Some of these results are doubtful; see the notes after them.", "structure": {"cell": {"a": 12.199, "b": 7.038, "c": 8.643, "beta": 92.31}, "sites": [["K", "2a", 0, 0, 0], ["K", "4i", 0.3405, 0, 0.3268], ["Ag", "2c", 0, 0, 0.5], ["Mg", "4i", 0.3297, 0, 0.8334], ["Cl", "2b", 0, 0.5, 0], ["Cl", "4e", 0.25, 0.25, 0], ["Cl", "4i", 0.1362, 0, 0.7076], ["Cl", "8j", 0.113, 0.2578, 0.3478]], "relaxed_in": "r²SCAN+rVV10", "starting_structure": "a calculated one from the Alexandria database"}, "values": {"magnetic_order": "antiferromagnetic", "kind_of_order_is_decided_in_this_method": true, "net_moment_μB_per_formula_unit": 0.0, "site_moments_μB": {"Ag": [0.38, -0.38], "Cl4": [0.04, -0.04], "Cl3": [0.12, -0.12]}, "list_of_orders_from_another_structure_or_filling": [{"order": "parallel spins", "energy_meV_per_magnetic_atom": 0}, {"order": "spins opposed in none of the Ag–Ag pairs at 7.04 Å and all at 8.68 Å", "energy_meV_per_magnetic_atom": 0.4}, {"order": "the ground state's order (spins opposed in 1/3 of the Ag–Ag pairs at 7.04 Å and none at 8.68 Å)", "energy_meV_per_magnetic_atom": 14.9}, {"order": "spins opposed in 2/3 of the Ag–Ag pairs at 7.04 Å and none at 8.68 Å", "energy_meV_per_magnetic_atom": 42}]}, "ground_state": {"method": "r²SCAN+rVV10", "program": "dft", "energy_above_hull_meV_per_atom": 59}, "notes_on_the_results": {"notes": ["By their coarse meshes of k-points, the list's energies can be several meV off.", "The runs in the list of orders had another structure, spin state or filling of the orbitals than the ground state, so their energies don't measure the coupling of its spins.", "The crystal's relaxation began in space group P-3m1 with 15 atoms in the primitive cell, and didn't keep that symmetry.", "Spins are opposed in 1/3 of the Ag–Ag pairs at 7.04 Å and in none at 8.64 Å. The spins form (100) layers 6.1 Å apart, two up and two down. With its spins parallel, the net moment is 1.00 μB per formula unit, which counts the spin outside the spheres too.", "This is the lowest state found from eight collinear starts. The list's distances and energies, per Ag, are from rougher runs with fewer k-points, on the structure to which parallel spins first relaxed. With the two compared states relaxed and with the full k-points, this state lies 6.2 meV per Ag below parallel spins. The list leaves out further states, from +43 up.", "This order ends lower than in the list, after a relaxation that strains the crystal by up to 2.2% and shifts atoms by up to 0.55 Å.", "Parallel spins gain 99 meV per Ag on leaving the crystal's symmetry, under which the electrons share a degenerate level's orbitals equally. That comes from filling some of those orbitals rather than others, together with the distortion, and mostly from the filling if the atoms hardly move. The comparison of the orders allows for it."]}}